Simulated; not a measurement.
{"formula": "EuC2O2N2", "space_group": "R3c", "property": "spontaneous polarisation and its reversal", "method": {"name": "r²SCAN, by the Berry phase along a path from a relaxed non-polar structure, at 0 K", "program": "The DFT code, with our own scripts for that structure, the path, the branch and the barrier", "known_error": "In our tests on 22 ferroelectric phases, the polarisation at 0 K was typically 28% from the one measured at finite temperature and usually too high, by half or more in all five with barriers under 5 meV per atom. At worst it was 6.6 times the measured one in SrBi₂Ta₂O₉ and 3.5 times in Sn₂P₂S₆, or 1.9 and 2.3 times other published values, which we took up only after seeing those misses. No measurement tests the barrier or the field."}, "notes": ["The polarisation is the change from the reference, a non-polar structure halfway to the reversed crystal, on the one branch that the Berry phase follows over 11 points of a path from there to the crystal, which are interpolated and not relaxed. It is the charge that this route carries, and one that moves other atoms, or turns whole molecules, can give another size or the opposite sign.", "The reference was relaxed with its symmetry held, and is given with its own axes, origin and order of sites.", "The ideal field comes from the path's steepest slope of the energy against the polarisation, with the whole crystal turning over at once. Real crystals switch at far lower fields, by moving the walls between domains, if they don't break down first.", "References were sought only in the crystal's primitive cell. An antipolar order that needs a larger cell wasn't tried, and could lie far lower, even below the crystal.", "The remaining notes are on the crystal's structure and ground state.", "r²SCAN can make the volume of a compound of divalent Eu 5% too small.", "r²SCAN puts europium's filled 4f states too high, so the real gap may be much wider than r²SCAN's.", "r²SCAN can choose the wrong magnetic order, or give one to a crystal that really has none."], "caution": "Some of these results are doubtful; see the notes after them.", "values": {"spontaneous_polarisation_μC_per_cm2": 3.3, "switching_barrier_upper_bound_meV_per_atom": 24.6, "polar_well_depth_upper_bound_meV_per_atom": 16.6, "ideal_switching_field_upper_bound_MV_per_cm": 314, "its_components_along_the_axes_μC_per_cm2": {"c": -3.3}, "quanta_between_branches_μC_per_cm2": {"c": 39.6}, "shifts_along_the_polarisation_Å": {"Eu": 0.1, "C1": 0.08, "C2": -0.08, "O1": 0.15, "O2": -0.15, "N1": 0.05, "N2": -0.05}, "reference_band_gap_eV": 0.62, "reference_energy_above_the_crystal_meV_per_atom": 16.6, "reference_structure": {"space_group": "R-3c", "cell": {"a": 11.806, "c": 12.574}, "sites": [["Eu", "18e", 0.345, 0, 0.25], ["C", "36f", 0.0294, 0.1241, 0.3867], ["O", "36f", 0.0596, 0.2444, 0.3991], ["N", "36f", 0.0308, 0.1284, 0.617]]}}, "structure": {"cell": {"a": 11.844, "c": 12.371}, "sites": [["Eu", "18b", 0.0036, 0.3584, 0], ["C", "18b", 0.1208, 0.0216, 0.1383], ["C", "18b", 0.1267, 0.0406, 0.8774], ["O", "18b", 0.1395, 0.4262, 0.8114], ["O", "18b", 0.1664, 0.4161, 0.5379], ["N", "18b", 0.0228, 0.1253, 0.637], ["N", "18b", 0.0424, 0.131, 0.379]], "relaxed_in": "r²SCAN", "starting_structure": "a measured one from the Crystallography Open Database"}, "ground_state": {"method": "r²SCAN", "program": "dft", "energy_above_hull_meV_per_atom": 1, "magnetic_order": "ferromagnetic"}, "notes_on_the_results": {"notes": ["The shifts of the crystal's sites run from the reference to the crystal, and are measured from the mean of the O atoms. The largest shift in any direction is 1.10 Å, of O.", "The path has a hump, 50% of the way from the crystal to the reference. It may be far smaller or absent on a better path, and another route could be easier. Without the hump, the barrier would be the reference's own height.", "The path has a gap at every point that was calculated."]}, "run_times": {"this_property": ["r²SCAN relaxation (42 atoms, 54 k-points, spin-polarised, 9 steps): 61 s on 16 vCPUs (AMD EPYC).", "r²SCAN single point (42 atoms, 108 k-points, spin-polarised): 17 s on 16 vCPUs (AMD EPYC).", "r²SCAN single point with band energies, 3 runs (42 atoms, 108 k-points, spin-polarised): from 42 s (bands at 22 k-points) to 2.0 min (bands at 26 k-points) on 16 vCPUs, summing to 3.8 min.", "r²SCAN single point with Berry-phase polarisation, 13 runs (42 atoms, 4×4×4 k-mesh, spin-polarised): 24 to 59 s each on 16 vCPUs, summing to 7.2 min.", "Together these used 3.3 vCPU-hours."]}}